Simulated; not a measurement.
{"material": "amorphous SiO₂/largely crystalline HfO₂ with an oxide layer of 75% Zr and 25% Ga", "family": "dipole layers between amorphous silica and largely crystalline hafnia", "design": {"dopant": "Ga", "codopant": "Zr", "share": 75}, "added_cations_1e14_per_cm2": {"Ga": 1.81, "Zr": 5.44}, "method": "Learned potentials made this structure. NEP89 quenched the two films, and PET-MAD relaxed them, and then, with every mass set to 25 u, melted the middle of the stack at 5000 K, held it at 3200 K for 4.5 ps, cooled it to 1400 K in 9 ps and then to 100 K, and relaxed it. r²SCAN at 500 eV (PAW, Γ point, dipole correction) then relaxed it for up to 12 steps, towards 0.12 eV/Å. Atoms tagged 0 stayed where the potentials put them, and those tagged 2 moved as one body. The undoped stacks' and crystalline oxides' values were calculated beforehand in the DFT code, with the same PAW files. A threshold shift is the vacuum step of a blank, which is the same stack with a layer of HfO₂, less this stack's.", "check_against_measurements": "This method missed its check: for six elements, differences between mean shifts were 0.32 V off, where 0.25 was allowed and predicting no change gives 0.44. That supports a large change's direction, and not its size. The other quantities are unchecked. No measured shift was compared for Ga. No measured shift was compared for Zr.", "limits": "There is no silicon channel, gate metal or fixed charge, and the layer was put at the interface by hand. The potentials have no explicit long-range electrostatics. PET-MAD's energies favour large dipoles more than r²SCAN's do, so it probably exaggerates differences between layers. The slab's free faces can set its gap. The melt's height is fixed by an assumed volume for each oxide, which the added thickness mostly repeats.", "note": "This is one small glass. Its step scatters from glass to glass by 0.6 to 1.2 V, depending on the layer, so only the mean of many is a prediction. A state's shares are as the DFT code divides it among the atoms, and another division would give other shares.", "zero_of_the_shifts": "The blank only adds HfO₂ to HfO₂, which should shift nothing, yet its vacuum step lies 0.26 ± 0.05 V from that of the stack with no layer, for an unknown cause. So the zero of these shifts is unsure by about that much, and those from the blank were mostly more negative than the measured ones. This layer's mean shift is negative from the blank and positive from the stack with no layer, so the calculation doesn't show which way it moves a threshold.", "threshold_shift_of_all_cells_V": {"mean": -0.152, "standard_error": 0.068, "cells": 128, "mean_from_the_stack_with_no_layer": 0.113}, "r2SCAN": {"vacuum_step_hafnia_less_silica_eV": -1.858, "slab_gap_eV": 4.023, "highest_filled_state_shares": {"O": 0.96, "Si": 0.03, "Hf": 0.0, "Zr": 0.01, "Ga": 0.01}, "lowest_empty_state_shares": {"O": 0.41, "Si": 0.01, "Hf": 0.25, "Zr": 0.33, "Ga": 0.01}, "threshold_shift_V": 0.443, "largest_force_left_eV_per_angstrom": 0.057, "dopants": {"Ga": {"effective_coordination_number": 3.83, "oxygen_bond_angstrom": 1.838, "share_of_its_oxygens_on_Si": 0.5, "share_of_its_oxygens_on_Hf": 0.38}, "Zr": {"effective_coordination_number": 5.05, "oxygen_bond_angstrom": 2.069, "share_of_its_oxygens_on_Si": 0.44, "share_of_its_oxygens_on_Hf": 0.48}}, "Si_O_Si_bridges": 39, "oxygens_on_one_Si": 18, "O_O_bonds": 0}, "structure_from_the_learned_potentials": {"cell_angstrom": [10.5, 10.5, 29.0], "elements": "O O O O O Si Si O Si Si Si O Si Si O O O Si O Si Si O O Si Si Si O O O O O Si O O O O O O O O Si O O O Si O O O O O O O O Si O O O Si Si O Si Si Si O Si O Si O O O O O Hf O O O Hf O Hf O O O O O O O Hf O O O Hf Hf O O O O Hf O O O O O O Hf Hf O Hf O Hf O O Hf O O Hf Hf O O Hf O Hf O Hf O Hf O Hf O O Hf O Hf O O Hf O O O O O O O Hf Hf Zr O Zr O O O Zr Zr O Zr O O Zr O O O O O O O Ga O Ga", "tags": "10101100000011110010110100110001001100111010000101011100101101001011011021122222121211221221222121211111111222211122211221121112221212122121121111111111111111111111111", "positions_angstrom": [[9.118, 7.606, 10.617], [6.463, 9.793, 5.241], [6.717, 4.257, 14.868], [7.145, 3.904, 5.622], [7.307, 9.528, 16.686], [9.321, 0.84, 9.042], [5.062, 9.721, 6.079], [4.737, 3.018, 6.165], [2.286, 0.317, 6.159], [1.471, 7.931, 7.428], [6.609, 5.971, 8.514], [3.157, 4.156, 7.895], [4.015, 2.23, 15.098], [8.484, 6.133, 10.768], [1.421, 7.918, 9.118], [0.489, 1.441, 14.013], [5.326, 6.929, 8.14], [5.747, 4.28, 6.357], [6.213, 7.616, 11.913], [3.699, 2.698, 7.355], [9.34, 9.133, 11.259], [4.845, 4.265, 10.402], [3.79, 0.089, 5.523], [8.494, 0.148, 16.523], [8.681, 3.822, 6.19], [6.807, 9.943, 8.508], [9.824, 10.121, 10.028], [3.658, 7.508, 10.672], [4.597, 8.189, 5.969], [6.177, 4.528, 7.908], [0.676, 4.201, 8.534], [4.249, 2.788, 10.057], [8.748, 3.639, 7.81], [8.982, 10.395, 5.302], [0.866, 4.061, 14.771], [6.95, 6.002, 10.091], [1.889, 9.407, 6.87], [8.011, 6.479, 7.794], [9.721, 2.264, 9.738], [7.687, 0.756, 8.937], [2.145, 4.24, 9.174], [4.516, 2.015, 8.574], [6.589, 1.909, 13.037], [9.978, 0.842, 7.518], [9.97, 1.032, 5.902], [5.452, 10.163, 7.618], [8.366, 7.775, 5.479], [2.593, 2.973, 10.085], [2.732, 6.909, 7.175], [10.247, 9.034, 12.602], [0.962, 0.732, 5.295], [5.307, 2.132, 16.086], [4.69, 1.736, 11.17], [2.108, 7.139, 10.414], [9.45, 2.54, 5.543], [2.49, 1.681, 7.032], [4.61, 5.773, 13.175], [7.912, 9.303, 5.82], [6.429, 9.125, 11.47], [6.34, 9.169, 9.827], [9.066, 6.73, 6.534], [10.397, 2.773, 14.728], [4.341, 6.862, 6.83], [4.889, 5.607, 5.925], [5.252, 1.17, 12.556], [9.337, 5.275, 5.852], [9.73, 3.745, 9.074], [5.42, 10.087, 12.28], [0.046, 7.358, 6.864], [2.194, 5.558, 10.064], [9.298, 4.927, 10.089], [7.828, 9.237, 7.454], [9.514, 9.393, 22.219], [1.562, 5.998, 19.634], [4.04, 5.805, 20.064], [0.126, 0.643, 21.94], [6.845, 7.642, 23.31], [5.694, 2.393, 23.749], [4.254, 2.391, 22.23], [2.886, 9.384, 23.692], [9.292, 9.373, 20.05], [0.441, 5.893, 23.755], [4.201, 7.637, 18.281], [5.694, 5.896, 23.749], [8.966, 3.364, 14.237], [8.968, 2.338, 20.016], [6.846, 4.143, 23.315], [2.884, 5.887, 23.703], [4.007, 9.508, 20.036], [0.127, 4.141, 21.943], [9.511, 2.393, 22.222], [2.476, 4.25, 19.565], [2.848, 0.641, 21.744], [5.374, 4.141, 21.933], [2.885, 2.383, 23.708], [1.354, 4.009, 17.686], [9.512, 5.893, 22.218], [6.783, 9.166, 19.515], [0.442, 2.39, 23.759], [9.826, 9.758, 16.098], [6.318, 1.023, 18.664], [3.822, 4.225, 17.948], [9.034, 0.586, 18.039], [4.976, 2.444, 18.131], [8.1, 7.736, 16.28], [1.417, 7.186, 11.918], [0.127, 9.313, 18.38], [5.375, 7.639, 21.924], [4.257, 5.889, 22.229], [2.851, 7.629, 21.744], [8.133, 2.396, 23.687], [7.997, 7.471, 19.561], [10.385, 2.118, 16.244], [1.356, 2.446, 19.746], [1.594, 7.638, 23.328], [1.592, 4.138, 23.335], [8.102, 4.143, 21.73], [6.338, 3.899, 18.498], [5.286, 5.778, 18.412], [8.101, 0.647, 21.73], [6.842, 0.643, 23.313], [9.223, 5.893, 20.122], [2.537, 0.687, 19.634], [8.133, 9.393, 23.68], [2.311, 4.664, 15.986], [3.965, 2.429, 20.012], [7.882, 0.425, 19.719], [2.849, 4.13, 21.751], [0.443, 9.39, 23.756], [4.258, 9.389, 22.221], [1.14, 0.53, 17.872], [1.594, 0.639, 23.331], [7.921, 9.671, 11.8], [0.13, 7.643, 21.934], [8.039, 4.296, 19.616], [5.694, 9.393, 23.742], [8.134, 5.897, 23.682], [1.444, 9.384, 19.919], [8.104, 7.641, 21.727], [7.977, 1.295, 15.621], [6.696, 5.942, 19.909], [5.372, 0.643, 21.928], [10.432, 2.591, 18.217], [2.64, 7.643, 19.65], [0.788, 7.755, 13.729], [4.482, 9.283, 16.326], [8.373, 5.395, 14.188], [3.819, 3.852, 14.904], [9.307, 7.785, 17.949], [2.663, 1.792, 15.859], [3.166, 7.868, 16.301], [5.174, 9.63, 18.208], [6.91, 6.963, 17.689], [4.946, 6.146, 11.345], [8.318, 5.717, 12.31], [4.142, 1.383, 13.741], [1.194, 0.451, 15.602], [1.712, 8.152, 17.714], [6.982, 6.672, 14.981], [9.123, 4.018, 18.018], [1.974, 6.488, 15.182], [9.6, 6.928, 14.838], [4.349, 6.084, 16.274], [1.843, 9.109, 14.888], [5.266, 5.408, 14.796], [3.829, 0.689, 18.101], [7.135, 2.491, 14.632]]}, "structure_after_r2SCAN": {"cell_angstrom": [10.5, 10.5, 29.0], "elements": "O O O O O Si Si O Si Si Si O Si Si O O O Si O Si Si O O Si Si Si O O O O O Si O O O O O O O O Si O O O Si O O O O O O O O Si O O O Si Si O Si Si Si O Si O Si O O O O O Hf O O O Hf O Hf O O O O O O O Hf O O O Hf Hf O O O O Hf O O O O O O Hf Hf O Hf O Hf O O Hf O O Hf Hf O O Hf O Hf O Hf O Hf O Hf O O Hf O Hf O O Hf O O O O O O O Hf Hf Zr O Zr O O O Zr Zr O Zr O O Zr O O O O O O O Ga O Ga", "tags": "10101100000011110010110100110001001100111010000101011100101101001011011021122222121211221221222121211111111222211122211221121112221212122121121111111111111111111111111", "positions_angstrom": [[9.065, 7.617, 10.55], [6.463, 9.793, 5.241], [6.672, 4.191, 14.616], [7.145, 3.904, 5.622], [7.232, 9.5, 16.373], [9.295, 0.854, 9.029], [5.062, 9.721, 6.079], [4.737, 3.018, 6.165], [2.286, 0.317, 6.159], [1.471, 7.931, 7.428], [6.609, 5.971, 8.514], [3.157, 4.156, 7.895], [3.9, 2.215, 14.855], [8.472, 6.134, 10.722], [1.378, 7.917, 9.096], [0.51, 1.395, 13.715], [5.326, 6.929, 8.14], [5.747, 4.28, 6.357], [6.194, 7.505, 11.844], [3.699, 2.698, 7.355], [9.283, 9.126, 11.22], [4.863, 4.156, 10.452], [3.79, 0.089, 5.523], [8.421, 0.107, 16.214], [8.681, 3.822, 6.19], [6.807, 9.943, 8.508], [9.762, 10.126, 10.011], [3.618, 7.612, 10.639], [4.597, 8.189, 5.969], [6.177, 4.528, 7.908], [0.676, 4.201, 8.534], [4.202, 2.729, 10.054], [8.748, 3.639, 7.81], [8.982, 10.395, 5.302], [0.689, 4.06, 14.489], [6.938, 5.943, 10.081], [1.889, 9.407, 6.87], [8.011, 6.479, 7.794], [9.712, 2.267, 9.739], [7.66, 0.776, 8.924], [2.147, 4.245, 9.159], [4.516, 2.015, 8.574], [6.394, 1.799, 12.838], [9.978, 0.842, 7.518], [9.97, 1.032, 5.902], [5.452, 10.163, 7.618], [8.366, 7.775, 5.479], [2.556, 2.98, 10.076], [2.732, 6.909, 7.175], [10.224, 9.03, 12.532], [0.962, 0.732, 5.295], [5.2, 2.1, 15.819], [4.498, 1.535, 11.062], [2.097, 7.162, 10.365], [9.45, 2.54, 5.543], [2.49, 1.681, 7.032], [4.438, 5.836, 13.034], [7.912, 9.303, 5.82], [6.392, 9.025, 11.441], [6.358, 9.127, 9.804], [9.066, 6.73, 6.534], [10.322, 2.695, 14.398], [4.341, 6.862, 6.83], [4.889, 5.607, 5.925], [5.075, 0.995, 12.438], [9.337, 5.275, 5.852], [9.73, 3.741, 9.068], [5.31, 9.918, 12.233], [0.046, 7.358, 6.864], [2.339, 5.584, 10.01], [9.314, 4.945, 10.055], [7.828, 9.237, 7.454], [9.344, 9.354, 21.897], [1.418, 5.954, 19.33], [3.89, 5.748, 19.745], [-0.043, 0.605, 21.617], [6.676, 7.604, 22.988], [5.524, 2.354, 23.427], [4.085, 2.353, 21.907], [2.716, 9.346, 23.369], [9.164, 9.338, 19.738], [0.272, 5.855, 23.433], [4.083, 7.604, 18.006], [5.525, 5.858, 23.427], [8.868, 3.199, 13.885], [8.832, 2.311, 19.694], [6.676, 4.105, 22.993], [2.715, 5.849, 23.381], [3.866, 9.475, 19.73], [-0.042, 4.103, 21.62], [9.342, 2.355, 21.9], [2.322, 4.203, 19.244], [2.679, 0.603, 21.422], [5.205, 4.103, 21.611], [2.716, 2.345, 23.386], [1.19, 3.97, 17.389], [9.343, 5.855, 21.896], [6.669, 9.139, 19.21], [0.273, 2.352, 23.437], [9.762, 9.742, 15.779], [6.195, 1.004, 18.382], [3.662, 4.172, 17.614], [8.95, 0.534, 17.735], [4.841, 2.405, 17.836], [8.007, 7.706, 15.999], [1.331, 7.107, 11.815], [0.02, 9.266, 18.074], [5.206, 7.601, 21.602], [4.087, 5.851, 21.906], [2.682, 7.591, 21.421], [7.963, 2.358, 23.365], [7.868, 7.436, 19.246], [10.293, 2.055, 15.92], [1.202, 2.394, 19.431], [1.424, 7.6, 23.006], [1.423, 4.1, 23.013], [7.932, 4.104, 21.408], [6.186, 3.87, 18.203], [5.157, 5.738, 18.107], [7.932, 0.609, 21.408], [6.673, 0.605, 22.99], [9.082, 5.846, 19.793], [2.399, 0.644, 19.312], [7.964, 9.355, 23.358], [2.219, 4.548, 15.698], [3.812, 2.396, 19.699], [7.769, 0.393, 19.395], [2.68, 4.092, 21.429], [0.274, 9.352, 23.434], [4.089, 9.351, 21.899], [1.044, 0.483, 17.563], [1.425, 0.601, 23.008], [7.861, 9.603, 11.827], [-0.04, 7.605, 21.612], [7.899, 4.259, 19.286], [5.525, 9.354, 23.42], [7.964, 5.858, 23.36], [1.304, 9.345, 19.625], [7.934, 7.602, 21.405], [7.863, 1.304, 15.421], [6.558, 5.912, 19.603], [5.203, 0.605, 21.605], [10.291, 2.551, 17.892], [2.496, 7.594, 19.336], [0.716, 7.688, 13.612], [4.442, 9.231, 16.051], [8.422, 5.256, 14.091], [3.745, 3.818, 14.574], [9.203, 7.75, 17.654], [2.528, 1.924, 15.672], [3.118, 7.812, 16.035], [5.067, 9.598, 17.929], [6.794, 6.949, 17.403], [4.841, 6.126, 11.213], [8.38, 5.718, 12.264], [3.943, 1.212, 13.603], [1.168, 0.43, 15.33], [1.618, 8.114, 17.425], [6.943, 6.572, 14.722], [8.953, 3.958, 17.659], [1.911, 6.408, 14.984], [9.551, 6.874, 14.716], [4.343, 6.047, 16.031], [1.812, 9.056, 14.706], [5.283, 5.423, 14.554], [3.708, 0.643, 17.794], [7.028, 2.424, 14.36]]}, "run_times": ["melt and quench of 2 cells with the learned potential PET-MAD, 64 runs (167 atoms): 3,161 to 8,061 s each on 4 vCPUs (AMD EPYC).", "r²SCAN relaxation, 128 runs (167 atoms): 102 to 1,540 s each on 16 vCPUs (AMD EPYC, Intel Xeon).", "HSE06 single point, 4 runs (167 atoms): 429 to 644 s each on 16 vCPUs (AMD EPYC)."]}